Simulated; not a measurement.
{"formula": "ZrS2", "space_group": "P-3m1", "property": "point defect", "of": {"defect": "N on S's site"}, "method": {"name": "r²SCAN+rVV10 supercell at one k-point, searched from several starting structures in PBEsol, corrected for its size, and set against HSE06's band edges, with the energies of the states that are stable or nearly so from a larger supercell of 108 atoms", "program": "VASP 6.6.1, with our DFT code for the band edges and the permittivity, and pydefect 0.10.1 for the correction", "known_error": "Twenty-four acceptors' levels were 0.26 eV from measured ones on average, and mostly too deep; formation energies were 0.5 eV off for Schottky and Frenkel pairs, nearly all in halides, and a like calculation of neutral oxygen vacancies was 0.8 eV off; those tests had no larger supercell, with which 21 acceptors' error fell from 0.22 to 0.16 eV."}, "notes": ["Charges from +1 to −1 were calculated, in a supercell of 54 atoms whose images lie 11.0 Å apart. There, at one mean-value k-point, away from Γ, VASP relaxed ten defect structures with PBEsol, and then, with r²SCAN+rVV10, the best at each charge that the defect held. A relaxation stops, often at its first step in the second functional, once it is predicted to gain under 4 meV more in the first or 8 meV in the second, and that gain is counted. One that runs out of steps may have up to 50 meV left. The size correction (after Kumagai and Oba) uses a static permittivity of 6 to 43 by axis.", "N₂ is taken as no richer than at 1000 K and 1 bar, and all else is at 0 K.", "Only the nearest neighbours are listed, so longer bonds may be left out.", "The remaining notes are on the crystal's structure and ground state.", "The gap in r²SCAN+rVV10 is typically 20 to 30% too narrow, by our tests."], "structure": {"cell": {"a": 3.674, "c": 5.862}, "sites": [["Zr", "1a", 0, 0, 0], ["S", "2d", "1/3", "2/3", 0.2461]], "relaxed_in": "r²SCAN+rVV10", "starting_structure": "a calculated one from the Materials Project"}, "values": {"host_band_gap_eV": 1.68, "stable_charges": [0, -1], "transition_levels": [{"charges": "0/-1", "above_valence_band_eV": 0.02, "below_conduction_band_eV": 1.65, "kind": "shallow acceptor"}], "formation_energy_with_fermi_level_at_valence_band_top_eV": {"+1": 2.17, "0": 2.0, "-1": 2.03}, "formation_energy_with_fermi_level_in_mid_gap_eV": 1.19, "growth_for_these_energies": {"favours_the_defect": "most", "chemical_potentials_from_elements_at_0_K_eV": {"N": -1.03, "S": -0.88}, "in_equilibrium_with": ["N₂ gas at 1000 K and 1 bar", "solid Zr₂N₂S from the Materials Project"]}}, "ground_state": {"method": "r²SCAN+rVV10", "program": "our DFT code", "energy_above_hull_meV_per_atom": 0, "magnetic_order": "none"}, "notes_on_the_results": {"notes": ["Aligned by the mean electrostatic potential, HSE06's valence-band top lies 0.31 eV below r²SCAN+rVV10's, and its conduction-band bottom 0.20 eV above r²SCAN+rVV10's, whose gap is 1.17 eV with the supercell's settings. Unless it is said below, a deep level stays put while those edges move, so its depth changes by that edge's shift.", "With r²SCAN+rVV10, VASP also relaxed the states that are stable or nearly so in a larger supercell, of 108 atoms whose images lie 14.0 Å apart, and corrected them likewise. That changed their energies by −0.03 eV at +1 and −0.07 eV at −1. The results include those changes, while the structures and any other state's energy are the first cell's. Counting from the valence-band top, the first cell alone gave (0/−1) shallow, about 0.023 eV from the valence-band top by a hydrogen-like model.", "The level (0/−1) is shallow: no deeper state of its hole was found by a search that began in PBEsol, and a hydrogen-like model with a calculated band mass of 0.81 free-electron masses binds it by roughly 0.023 eV. No positive state was found to be stable in the gap (though the crossing (+1/−1) lies only 0.07 eV inside the valence band).", "At a charge of −1, it has 3 Zr at 2.06 Å, where S had 3 Zr at 2.57 Å, and lies 0.7 Å off the site.", "At a charge of +1 it or the atoms near it can rearrange, but the best such structure that was found misses being stable by 0.16 eV where it comes nearest: it has 1 S at 1.84 Å and 3 Zr at 2.11 to 2.50 Å, where S had 3 Zr at 2.57 Å, and lies 1.5 Å off the site."]}, "run_times": {"this_property": ["Our DFT code, r²SCAN single point, 2 runs (3 atoms): 5 s (144 k-points) and 6 s (700 k-points) on 4 vCPUs (AMD EPYC).", "Our DFT code, r²SCAN single point with band energies, 3 runs (3 atoms): from 3 s (144 k-points, bands at 41 k-points) to 6 s (144 k-points, bands at 127 k-points) on 4 vCPUs (AMD EPYC), summing to 13 s.", "Our DFT code, HSE06 single point with band energies (3 atoms, 288 k-points, bands at 3 k-points): 21 s on 16 vCPUs (AMD EPYC).", "Our DFT code, r²SCAN DFPT Γ-point phonons, permittivity and Born charges with their ground state (3 atoms, 288 k-points, 288-point k-mesh for the density and further k-points of its own for the field's response): 17 s on 4 vCPUs (AMD EPYC).", "pydefect, finite-size charge corrections, 17 runs: 2 to 4 s each on 4 vCPUs, summing to 36 s.", "Its runs, timed or not, include those on the perfect crystal, and any on an element, but not those behind its hull of competing phases."]}}